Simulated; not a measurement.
{"title": "A matched pair for the selective deposition of Mo: Mo(PhEt)₂, with BuSH as the inhibitor, on Mo(110) and on SiO₂", "precursor": "Mo(PhEt)₂ [bis(ethylbenzene)molybdenum]", "inhibitor": "BuSH [butanethiol]", "co-reactant": "H₂ [hydrogen]", "series": ["Selective deposition: each precursor, after BuSH [butanethiol], on two surfaces. The first is bare Mo(110), and the second is amorphous SiO₂ with 4.1 OH per nm²", "Selective deposition: Mo(PhEt)₂ [bis(ethylbenzene)molybdenum], after each inhibitor, on two surfaces. The first is bare Mo(110), and the second is amorphous SiO₂ with 4.1 OH per nm²"], "method": "Plane-wave PAW DFT, on periodic slabs. Learned potentials quenched any glass and proposed the poses and paths, and r²SCAN+rVV10 refined the lowest, so it gives the structures, bond lengths and charges. The other functionals' energies are single points on those structures, with hybrids only where the slab has a gap. A lower pose or path may exist, and only a few sorts of first reaction were searched. On a layer those were up to three sorts at what is left of the surface, and one attack on the inhibitor.", "known_errors": "Such calculations failed our test of whether they predict a measured selectivity. A kinetic rule, which we fixed beforehand, turned their energies into a call of growth on one surface, on the other, or with no selectivity. It was right for 22 of 50 published cases (44%), where always saying “no selectivity” is right for 25. Of the 25 selective cases it got 6 and had 3 backwards, and it called 9 of the other 25 selective. Where all the functionals agreed it was right for 19 of 38. On 24 further cases it got 11, as does that same guess. This tests the slabs, the energies and that rule together, and says nothing of any one energy's accuracy. The simpler comparisons of rates that are given here weren't tested themselves, and neither they nor the methods' agreement should be read as a forecast of whether or where a film grows. Each surface is one small, ideal patch, which is taken to stay as it is. A rate is that of the most reactive site that was found, however scarce, so a face with few such sites can seem as reactive as one with many. Steps, grain boundaries, dirt, later reactions, the precursor's decomposition in the gas and the growth of nuclei are left out, so a ratio of first steps' rates isn't a film's selectivity. This method's transition states missed our check against measurements: r²SCAN+rVV10 put 18 of 19, mostly of small molecules on silicon and metals, lower against the gas than experiments do, and was off by 0.38 eV on average (76% of their mean size, or 3.7 decades in a rate at 250 °C), and rev-vdW-DF2 by 0.30 eV (59%). A second check judged r²SCAN+rVV10's mean errors by pass marks that we fixed beforehand. Its measurements are mostly of small molecules, and its desorptions mostly of weakly bound ones, near 200 K. The 55 free-energy barriers to desorption from metals were 22% off, mostly too high, which passes, but is no better than guessing one value for all (rev-vdW-DF2 was 30% off, mostly too low, and misses). Without Au and Ag r²SCAN+rVV10's error is 32%, which would miss. The 31 on bare oxides and graphite were 18% off, which passes (rev-vdW-DF2 was 29% off, and misses). The 20 prefactors of desorption were 1.5 decades off, mostly too high, which only just passes, but is no better than guessing one value for all. The 16 free-energy barriers to a first reaction on metals were 26% off, mostly too low, which misses (rev-vdW-DF2 was 26% off, mostly too low, and misses). The 14 free-energy barriers to a layer's decomposition on metals were 51% off, mostly too high, which misses, and is no better than guessing one value for all (rev-vdW-DF2 was 50% off, and misses). The worst was four times too high, in a perfect layer that left its fragments no free site, and 3 more layers gave no value. The 10 chances that a precursor reacts at a collision were 4.2 decades off, too high in 8, which misses, and is no better than guessing one value for all (rev-vdW-DF2 was 4.0 decades off, too high in 8, and misses). About half of those references are our estimates from the dose that saturates a face, whereas the calculation is for its best site. The 12 chances that H₂ or CH₄ reacts at a collision with a metal were 1.6 decades off, too high in 12, which passes (rev-vdW-DF2 was 1.0 decades off, too high in 10, and passes). The 43 full layers' densities were 27% off, which misses. On metals the outcome was right for 42 of 43 molecules that react on heating, and 18 of 27 that leave whole, which misses. Another 5 of its slowest cases hadn't ended. No rate was checked for a precursor of Mo, Ru or Hf, on a native oxide, or for any precursor on a layer. The SiO₂ slab isn't in its lowest form. The values here count from the slab as it was prepared, unless they say otherwise.", "definitions": "Energies are electronic ones, in eV, with no zero-point term. A binding energy, a top and a reaction energy count from the surface and the molecule apart, and are negative where they lie lower. A reaction's top is its highest saddle, or what stands in for one, and its products may lie higher still. Its barrier is that top above the whole molecule's bound state, as it's given. No barrier was searched between that state and the gas or a path's start, so the desorption barrier is taken as the binding's size. A reaction's values are those of the site where its path was followed, and its product may lie lower at another. A table of the fastest reaction's rates takes each method's own fastest at each temperature. But on a layer each reaction's way in from the gas was followed too, and gives the top where it's the harder step. A layer's loss counts from the intact layer, with any co-reactant apart. It's that of one of the better-held molecules, so a weaker one may go sooner, and the last ones later. A method that has no value for it is given r²SCAN+rVV10's in the fates. Those and the uptakes are a freshly dosed layer's, before any co-reactant. A star marks what is bound to the surface, and ·H a molecule or ligand that has taken up a hydrogen.", "rates": {"about": "Rates are by transition-state theory, from each named method's energies on r²SCAN+rVV10's structures, with a value for each temperature. The spread is the range of the methods' logarithms. rev-vdW-DF2 and optB88-vdW are close kin, so their agreement shows little. Gases are ideal, with their translation, rigid rotation, symmetry number and spin. Calculated vibrations are r²SCAN+rVV10's harmonic ones, of the whole molecule and of the surface's light atoms that it engages. A small imaginary one counts as real, and any under 50 cm⁻¹ is raised to that. Estimated vibrations come from a rule of ours, which turns a gas's rigid motions into soft vibrations and is fitted to calculated ones, so their prefactors are only typical ones. On 919 calculated states, most of them outside that fit, it misses the free energy's thermal part by 12% on average (about 13-fold in a rate at 280 °C), and by far more with bulky ligands, so it's shifted to match a like calculated state where there is one. For a bulky precursor that is bonded or reacting on an insulator's layer, that shift instead comes from fits of ours to how tightly its structure is held, made on about 4,000 calculated states. With each face left out in turn, they miss those states' thermal part by 5% on average (about threefold in a rate at 250 °C). They're less sure in the most crowded states, and at a top that is no saddle. On a conductor's layer the same fits are used, and are less sure, since they were made on insulators. They're corrected there by half of their mean miss on the clean face, for that precursor or else for others. Every site is taken to cover 0.2 nm², to match the calculated one, to ignore its neighbours and to trap each molecule that strikes it while it's empty. Desorption follows from that by detailed balance. “At once” marks a constant over kT/h, about 10¹³ s⁻¹, where this theory fails and no spread is given. A reaction's rate is how fast an unreacted site is converted for good, if that were its only reaction. A product can fall back until its by-product leaves, or until a further step uses it up, which is assumed to take a second. Only the time that a site spends unreacted is counted, so a rate can exceed that step's. A layer's group that leaves as a molecule counts as lost only once it's in the gas. An H atom that splits off an arriving molecule on a metal is assumed not to return. The rate includes the wait for a molecule, so it can't exceed the collisions, and methods that all reach that limit may still differ on the barrier. Tunnelling, other conformers and a weakly bound molecule's free gliding are left out, so the spread isn't the whole error. These are single steps on an ideal face, and not rates of growth.", "celsius": [150, 250, 350], "pressures_Pa": {"precursor": 10, "inhibitor": 100, "co-reactant": 100}}, "surfaces": {"Mo(110)": {"is": "bare Mo(110)", "work_function_eV": {"r²SCAN+rVV10": 4.74}}, "SiO₂": {"is": "amorphous SiO₂ with 4.1 OH per nm²", "note": "This is one patch of 1.5 nm² of one glass, whose sites differ from each other and from other patches'. It has strained small rings, and hollows about 5 Å deep.", "slab's_band_edges_from_the_vacuum_eV": {"r²SCAN+rVV10": {"highest_filled": -8.15, "lowest_empty": -1.93}, "HSE06-D3(BJ)": {"highest_filled": -9.09, "lowest_empty": -1.75}}}}, "precursor_on_the_clean_surfaces": {"SiO₂": {"cell": "1.45 nm², 101 atoms before the gas, 1×1 k-points and 540 eV", "whole_molecule": {"held_by": "no bond or hydrogen bond, going by distances", "shortest_distances_Å": {"its Mo to the face's H": 2.83}, "bader_charge_of_the_bound_molecule_e": 0.12, "binding_energy_eV": {"r²SCAN+rVV10": -1.25, "rev-vdW-DF2": -1.07, "optB88-vdW": -1.46, "HSE06-D3(BJ)": -1.32, "ωB97M-V": -1.36, "spread": "0.39 eV (31%)"}, "vibrations": "calculated", "desorption": {"log10_prefactor_per_second_at_250_C": 18.4, "log10_rate_constant_per_second": {"r²SCAN+rVV10": [5.3, 7.8, 9.5], "rev-vdW-DF2": [7.4, 9.5, 10.9], "optB88-vdW": [2.8, 5.8, 7.8], "HSE06-D3(BJ)": [4.4, 7.1, 8.9], "ωB97M-V": [4.0, 6.8, 8.6], "spread": [4.6, 3.7, 3.1]}}}, "fastest_reaction_by_r²SCAN+rVV10_at_250_C": {"equation": "O–H* + Mo(PhEt)₂ → O–Mo(PhEt)(PhEt·H)*", "doubts": ["Its top is the highest structure on the lowest way through all that DFT's search calculated, and may be no true saddle.", "Some of these results are doubtful; see the notes after them."], "sort": "addition of the face's O–H to its PhEt ligand and its Mo", "lengths_at_its_top_Å": {"O–H, parting": 2.18, "H–C, forming": 1.13, "Mo–O, forming": 3.33}, "bader_charge_of_the_gas's_atoms_at_its_end_e": 0.81, "reaction_energy_eV": {"r²SCAN+rVV10": -1.13, "rev-vdW-DF2": -1.01, "optB88-vdW": -1.49, "HSE06-D3(BJ)": -1.05, "spread": "0.48 eV (42%)"}, "vibrations": "calculated", "log10_prefactor_per_second_at_250_C": 12.7, "notes_on_the_results": {"doubts": ["An approximate top stands in for its transition state, so its rate is rough. By r²SCAN+rVV10 at 250 °C its product mostly falls back, so its rate rests on the assumed further step, and would be higher if that is quicker.", "Its reaction energy is that of a lower form of the product, to which no way was calculated."]}}, "other_reactions": [{"equation": "Mo(PhEt)₂ → Mo(PhEt)* + PhEt", "doubts": ["Some of these results are doubtful; see the notes after them."], "r²SCAN+rVV10": {"reaction_energy_with_the_by_product_in_the_gas_eV": 1.58}, "notes_on_the_results": {"doubts": ["Its top is a constrained structure, and no saddle."]}}]}}, "inhibitor_on_the_clean_surfaces": {"Mo(110)": {"cell": "1.12 nm², 64 atoms before the gas, 3×3 k-points and 510 eV", "whole_molecule": {"held_by": "2 bonds between its S and the face's Mo", "shortest_distances_Å": {"its S to the face's Mo": 2.42}, "bader_charge_of_the_bound_molecule_e": -0.24, "binding_energy_eV": {"r²SCAN+rVV10": -2.05, "rev-vdW-DF2": -1.85, "optB88-vdW": -1.84, "spread": "0.21 eV (10%)"}, "vibrations": "calculated", "desorption": {"log10_prefactor_per_second_at_250_C": 18.1, "log10_rate_constant_per_second": {"r²SCAN+rVV10": [-5.5, -0.9, 2.1], "rev-vdW-DF2": [-3.1, 1.0, 3.7], "optB88-vdW": [-2.9, 1.1, 3.8], "spread": [2.6, 2.0, 1.7]}}}, "fastest_reaction_by_r²SCAN+rVV10_at_250_C": {"equation": "BuSH → SBu* + H*, by S–H scission", "sort": "scission of its S–H bond", "lengths_at_its_top_Å": {"S–H, parting": 1.41}, "bader_charge_of_the_gas's_atoms_at_its_end_e": -1.1, "vibrations": "calculated", "log10_prefactor_per_second_at_250_C": 12.3}, "other_reactions": [{"equation": "BuSH → C₄H₉S* + H*"}, {"equation": "BuSH → C₄H₉S* + H*, by C–H scission"}]}, "SiO₂": {"cell": "1.45 nm², 101 atoms before the gas, 1×1 k-points and 540 eV", "whole_molecule": {"held_by": "2 hydrogen bonds between its S and the face's H", "shortest_distances_Å": {"its S to the face's H": 2.17}, "bader_charge_of_the_bound_molecule_e": 0.09, "binding_energy_eV": {"r²SCAN+rVV10": -0.94, "rev-vdW-DF2": -0.9, "optB88-vdW": -1.14, "HSE06-D3(BJ)": -1.03, "ωB97M-V": -0.94, "spread": "0.24 eV (26%)"}, "vibrations": "calculated", "desorption": {"log10_prefactor_per_second_at_250_C": 17.4, "log10_rate_constant_per_second": {"r²SCAN+rVV10": [7.6, 9.5, 10.8], "rev-vdW-DF2": [8.1, 9.9, 11.1], "optB88-vdW": [5.2, 7.5, 9.1], "HSE06-D3(BJ)": [6.5, 8.6, 10.0], "ωB97M-V": [7.6, 9.5, 10.8], "spread": [2.9, 2.4, 2.0]}}}, "fastest_reaction_by_r²SCAN+rVV10_at_250_C": {"equation": "OH* + BuSH → SBu* + H₂O", "sort": "condensation of its S–H with the face's O–H group", "lengths_at_its_top_Å": {"S–H, parting": 1.68, "Si–O, parting": 1.74, "H–O, forming": 1.16, "Si–S, forming": 2.47}, "desorption_barrier_of_the_by_product_eV": {"r²SCAN+rVV10": 0.2, "rev-vdW-DF2": 0.06, "optB88-vdW": 0.13, "HSE06-D3(BJ)": 0.06, "ωB97M-V": 0.17, "spread": "0.14 eV (70%)"}, "vibrations": "calculated", "log10_prefactor_per_second_at_250_C": 11.9}, "other_reactions": [{"equation": "BuSH → SBu* + H*, by S–H scission, opening one of the face's Si–O bonds", "notes_on_the_results": {"doubts": ["At 250 °C its product mostly falls back.", "A path with a saddle 0.12 eV lower was passed over, for its poorer product or its other stages."]}}]}}, "inhibitor_layers": {"Mo(110)": {"form": "a layer of C₄H₉S from BuSH, held by S–Mo bonds (BuSH → C₄H₉S* + ½ H₂)", "molecules_in_the_cell": 9, "molecules_per_nm2": 5.9, "height_Å": 7.8, "bonds_to_the_face": {"S–Mo": {"for_each_molecule": 3.0, "mean_Å": 2.52}}, "share_of_the_face_hidden_from_above": 1.0, "widest_opening_from_above_Å": 0.0, "widest_opening_with_one_missing_Å": 0.5, "energy_of_adding_the_first_eV": {"r²SCAN+rVV10": -3.02, "rev-vdW-DF2": -2.81, "optB88-vdW": -2.8, "spread": "0.22 eV (7%)"}, "loss_by_heat": {"equation": "C₄H₉S* → C₄H₉* + S*", "doubts": ["Some of these results are doubtful; see the notes after them."], "reaction_energy_eV": {"r²SCAN+rVV10": -0.21, "rev-vdW-DF2": -0.24, "optB88-vdW": -0.14, "spread": "0.10 eV (48%)"}, "vibrations": "calculated and estimated", "notes_on_the_results": {"doubts": ["By r²SCAN+rVV10 at 250 °C its product mostly falls back, so its rate of crossing is an upper limit on its decomposing by this path.", "In C₄H₉S* → C₄H₉* + S* nothing was followed to the gas. Its products were reached by no joined path, and may still lie far above their lowest places. So the molecule may decompose nearly as fast as it crosses that top.", "Its reaction energy is that of a lower form of the product, to which no way was calculated.", "The layer is crowded, in that its weakest molecule gains 0.7 eV less than a lone one in r²SCAN+rVV10. Any one molecule's loss can relieve that, so a fast loss may only thin the layer."]}}, "loss_by_H₂": {"equation": "C₄H₉S* + H₂ → BuSH + H*", "doubts": ["Some of these results are doubtful; see the notes after them."], "reaction_energy_with_the_by_product_in_the_gas_eV": {"r²SCAN+rVV10": 1.88, "rev-vdW-DF2": 1.78, "optB88-vdW": 2.0, "spread": "0.22 eV (12%)"}, "vibrations": "calculated", "log10_rate_per_molecule_per_second": {"r²SCAN+rVV10": [-17.1, -10.2, -5.9], "rev-vdW-DF2": [-13.7, -7.8, -4.8], "optB88-vdW": [-15.5, -9.7, -6.6], "spread": [3.4, 2.4, 1.8]}, "notes_on_the_results": {"doubts": ["Its path passes through a minimum at -1.18 eV in r²SCAN+rVV10, and its rate includes the wait there, with another state's vibrations standing in for that minimum's.", "Its saddle is that of one stage of the reaction, and wasn't joined to the reactants and the product, so a higher one may lie on the way.", "The saddle relaxes back to a split H₂, whose energy is known only in r²SCAN+rVV10. The other methods' rates shift that by their median difference in 35 like losses on this face.", "This is of H₂'s binding. No bound state of the whole molecule was found.", "The layer is crowded, in that its weakest molecule gains 0.7 eV less than a lone one in r²SCAN+rVV10. Any one molecule's loss can relieve that, so a fast loss may only thin the layer."]}}}, "SiO₂": {"form": "a layer of C₄H₉S from BuSH, held by S–Si bonds, in place of some of the face's OH (BuSH + OH* → C₄H₉S* + H₂O)", "molecules_in_the_cell": 5, "molecules_per_nm2": 3.4, "height_Å": 3.5, "bonds_to_the_face": {"S–Si": {"for_each_molecule": 1.0, "mean_Å": 2.11}}, "share_of_the_face_hidden_from_above": 0.94, "widest_opening_from_above_Å": 1.6, "widest_opening_with_one_missing_Å": 2.4, "face's_protons_left_in_the_cell": {"O–H": 1}, "energy_of_adding_the_first_eV": {"r²SCAN+rVV10": 0.24, "rev-vdW-DF2": 0.19, "optB88-vdW": 0.06, "HSE06-D3(BJ)": 0.06, "ωB97M-V": 0.2, "spread": "0.18 eV (75%)"}, "notes_on_the_results": {"doubts": ["By r²SCAN+rVV10 this form wouldn't be taken up in 100 s at 100 Pa and then stay for a second, between 100 and 300 °C, so the layer may not form.", "At 200 °C, with the inhibitor at 100 Pa and what it gives off at 0.1 Pa, this layer's free energy is about 1.7 eV a cell above that of the clean face, by r²SCAN+rVV10 and a lone molecule's thermal terms. So it would fill only with more of the inhibitor, or less of that gas."]}}}, "precursor_on_a_full_layer": {"Mo(110)": {"note": "These take the layer as given, though r²SCAN+rVV10 doesn't show it to stay at 150 or 250 or 350 °C.", "cell": "1.54 nm², with 214 atoms in the slab and its layer, 2×2 k-points and a cutoff of 510 eV", "whole_molecule": {"held_by": "no bond or hydrogen bond, going by distances", "shortest_distances_Å": {"its H to an inhibitor's H": 2.16}, "height_of_its_Mo_above_the_undisturbed_layer's_highest_heavy_atom_Å": 4.6, "bader_charge_of_the_bound_molecule_e": 0.01, "binding_energy_eV": {"r²SCAN+rVV10": -0.47, "rev-vdW-DF2": -0.4, "optB88-vdW": -0.65, "spread": "0.25 eV (53%)"}, "vibrations": "estimated", "desorption": {"log10_rate_constant_per_second": {"r²SCAN+rVV10": ["at once", "at once", "at once"], "rev-vdW-DF2": ["at once", "at once", "at once"], "optB88-vdW": [12.1, "at once", "at once"]}}}}, "SiO₂": "It wasn't calculated, since this layer isn't shown to stay at any of these temperatures, by any of the methods."}, "precursor_on_a_layer_with_one_molecule_missing": {"Mo(110)": {"note": "These take the layer as given, though r²SCAN+rVV10 doesn't show it to stay at 150 or 250 or 350 °C.", "cell": "1.54 nm², with 200 atoms in the slab and its layer, 2×2 k-points and a cutoff of 510 eV", "whole_molecule": {"held_by": "no bond or hydrogen bond, going by distances", "shortest_distances_Å": {"its C to an inhibitor's H": 2.58}, "height_of_its_Mo_above_the_undisturbed_layer's_highest_heavy_atom_Å": 3.3, "bader_charge_of_the_bound_molecule_e": 0.01, "binding_energy_eV": {"r²SCAN+rVV10": -0.65, "rev-vdW-DF2": -0.56, "optB88-vdW": -0.86, "spread": "0.30 eV (46%)"}, "vibrations": "estimated", "desorption": {"log10_rate_constant_per_second": {"r²SCAN+rVV10": [12.0, "at once", "at once"], "rev-vdW-DF2": ["at once", "at once", "at once"], "optB88-vdW": [9.5, 11.3, 12.4]}}}, "fastest_reaction_by_r²SCAN+rVV10_at_250_C": {"equation": "Mo(PhEt)₂ → C₁₆H₁₉Mo* + H*, by C–H scission", "doubts": ["Some of these results are doubtful; see the notes after them."], "sort": "scission of one of its C–H bonds", "lengths_at_its_top_Å": {"C–H, parting": 1.6}, "reaction_energy_eV": {"r²SCAN+rVV10": 0.39, "rev-vdW-DF2": 0.74, "optB88-vdW": 0.35, "spread": "0.39 eV (100%)"}, "vibrations": "estimated", "log10_prefactor_per_second_at_250_C": 11.9, "notes_on_the_results": {"doubts": ["By r²SCAN+rVV10 at 250 °C its H could return within a second, so its rate holds only if that H is carried off.", "Its saddle wasn't followed down to the reactants and the products."]}}}, "SiO₂": "It wasn't calculated, since this layer isn't shown to stay at any of these temperatures, by any of the methods."}, "comparison": {"about": "These are calculated steps on ideal slabs, and no forecast of whether or where a film grows, even where the methods agree. A rule that we built on such steps called 22 of 50 published cases of selective deposition rightly (44%), where always saying “no selectivity” gets 25. What follows comes from the same states as the rates above. The precursor's uptake is how often an empty site gains it for at least a second. Where the bound molecule stays that long, every collision is assumed to count, less any that a calculated saddle before that state turns back. Otherwise it's the collisions times the chance of its likeliest reaction that leaves its central atom there. It has a range where a product can fall back or carry that atom off, or where the whole molecule, if it ignored its neighbours, would fill most sites but leaves within a second, as the further step that uses that state up takes a second or no time. Where r²SCAN+rVV10 has a by-product leave within that second, its calculated exit is the further step, and gives no range. By our own criterion the inhibitor stays where a lone molecule takes the layer's form within 100 s at 100 Pa, and then can't return to the gas within a second. A form that loses an H to a metal, or an acidic one to a bare metallic nitride's N or a metal's adsorbed O (whose hop to the metal is assumed), stays instead unless it's over 0.2 eV uphill in free energy, with that H adsorbed or gone as H₂ at 0.1 Pa, and always where we lack the H's energy. The layer is then taken to be complete, unless heat removes one of its molecules, or takes one over the top of a scission on a metal (other than a β hydrogen's), within a second, which may only thin it, and the precursor then has no rate. Nor has it where a form that wouldn't last crosses such a top, or loses one of two fragments other than H, sooner than it returns to the gas. Otherwise, where no form stays the surface is taken to be clean, though a few molecules may still break there, and where only another form does, whose layer wasn't calculated, the precursor has no rate. A layer is full by our own cut-off on what a further molecule gains, and a missing molecule's site is as it was before the inhibitor came. Further bonds, cross-links and reactions of a molecule's leftover ligands are left out, and only a few sorts of loss were searched. A form that has given off a by-product is assumed not to return, though on a hydroxylated oxide it might, by taking a neighbouring OH's proton.", "the_inhibitor's_fate": {"Mo(110)": {"r²SCAN+rVV10": ["thins or decomposes", "thins or decomposes", "thins or decomposes"], "rev-vdW-DF2": ["thins or decomposes", "thins or decomposes", "thins or decomposes"], "optB88-vdW": ["thins or decomposes", "thins or decomposes", "thins or decomposes"]}, "SiO₂": {"r²SCAN+rVV10": ["reacts too slowly to stay", "reacts too slowly to stay", "reacts too slowly to stay"], "rev-vdW-DF2": ["reacts too slowly to stay", "reacts too slowly to stay", "reacts too slowly to stay"], "optB88-vdW": ["reacts too slowly to stay", "reacts too slowly to stay", "reacts too slowly to stay"], "HSE06-D3(BJ)": ["reacts too slowly to stay", "reacts too slowly to stay", "reacts too slowly to stay"], "ωB97M-V": ["reacts too slowly to stay", "reacts too slowly to stay", "reacts too slowly to stay"]}}, "log10_of_the_precursor's_uptake_on_Mo(110)_over_that_on_SiO₂": {"without the inhibitor": {"r²SCAN+rVV10": ["5.9 to 7.4", "5.9 to 9.7", "5.9 to 11.3"], "rev-vdW-DF2": ["6.5 to 8.9", "6.4 to 10.9", "6.3 to 12.3"], "optB88-vdW": ["0.0 to 3.2", "2.0 to 6.3", "2.6 to 8.4"], "spread": [6.5, 4.6, 3.9]}}, "at_250_C": {"without the inhibitor": "By r²SCAN+rVV10, on Mo(110) the precursor binds by 4.0 eV and stays, and is assumed to be taken up at every collision, which is an upper limit, as any barrier on its way in is left out. On Mo(110) its bound state already has a bond far longer than in the gas, and so is partly reacted. On SiO₂ the precursor is taken up by reacting (O–H* + Mo(PhEt)₂ → O–Mo(PhEt)(PhEt·H)*), at very roughly 10^-6 s⁻¹, or at very roughly 10^-2 s⁻¹ if that product, which can fall back, is used up at once. On SiO₂ the top is approximate, so the rate is rough. On SiO₂ that reaction may have an easier way than the one that is given, so the rate may be too low. Its calculated uptake is at least tenfold faster on Mo(110) by all 3 methods."}}, "run_times": {"about": "Measured hours of all the calculations that this pair draws on, most of which other records share. A card is a GPU.", "programs": ["dft", "dft", "PET-MAD-S 1.6.0", "simple-dftd3 1.7"], "r²SCAN+rVV10": {"core_hours": 2085.53, "card_hours": 0.91}, "rev-vdW-DF2": {"core_hours": 224.79}, "optB88-vdW": {"core_hours": 249.67}, "HSE06-D3(BJ)": {"core_hours": 0.25, "card_hours": 0.17}, "ωB97M-V": {"core_hours": 0.82, "card_hours": 0.28}, "searches, and other runs": {"core_hours": 848.88, "card_hours": 0.3}}}